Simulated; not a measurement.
{"formula": "AuTaS2", "space_group": "P6_3/mmc", "property": "orbital make-up of the electronic states", "method": {"name": "r²SCAN, with Löwdin's projections of the states", "program": "our DFT code", "known_error": "In our tests on 61 crystals, our DFT code and VASP agreed within 0.05 eV on a centre and 1 point on a share nine times in ten, but another choice of orbitals often changes a share by 10 to 60% of itself, and typically moves a centre by 0.1 eV, or by 0.3 for an early metal's d and 0.7 for a metal's p."}, "notes": ["Our DFT code projects the states on free atoms' orbitals, made orthogonal by Löwdin's method, and our own script averages over energy, so counts and shares are approximate.", "A shell's centre is the mean energy of the middle 80% of its filled states, over all its element's atoms, and its marks are the means around their 10% and 90% points. Its count includes its share of the bonds, so a formally empty shell has one too.", "Energies are from the Fermi level, and states are counted down to −12 eV, or −17 for Ta 5d and S 3p. A shell may have gaps between its marks, so its centre is a mean and needn't be a level. Weight in a distant band can pull a mark far out, and the centre too.", "Densities of states are of both spins, and are converged to about 5%, except beside narrow peaks and in dips. Those at the Fermi level are averaged over about 0.1 eV, so beside a steep edge they take in its tail.", "The rest of the states lies in shells that aren't named, such as most elements' outer s, or in no orbital, as between the atoms. Most metals' empty p shells aren't projected on, so their neighbours' counts and shares take in part of that weight.", "These states are calculated without spin–orbit coupling, which would split Au 5d and Ta 5d."], "caution": "The crystal's structure or ground state is in some doubt; see the notes after the results.", "values": {"filled_shells": {"Au 5d": {"electrons_per_atom": 9.6, "centre_eV": -4.22, "lower_mark_eV": -6.1, "upper_mark_eV": -2.7}, "Ta 5d": {"electrons_per_atom": 4.1, "centre_eV": -3.55, "lower_mark_eV": null, "upper_mark_eV": -0.7}, "S 3p": {"electrons_per_atom": 4.5, "centre_eV": -4.89, "lower_mark_eV": -7.4, "upper_mark_eV": -2.6}}, "states_at_the_fermi_level_per_eV_per_atom": 0.09, "mean_states_per_eV_per_atom_in_ranges_from_the_fermi_level": {"−1.5 to 0 eV": 0.31, "−0.3 to 0 eV": 0.1, "0 to 0.3 eV": 0.075, "0 to 1.5 eV": 0.19}, "shares_at_the_fermi_level_percent": {"Ta 5d": 63, "S 3p": 14, "Au 5d": 4, "the rest": 19}, "states_at_the_fermi_level_per_eV_per_atom_of_its_element": {"Au 5d": 0.014, "Ta 5d": 0.23, "S 3p": 0.026}}, "structure": {"cell": {"a": 3.328, "c": 15.478}, "sites": [["Au", "2a", 0, 0, 0], ["Ta", "2c", "1/3", "2/3", 0.25], ["S", "4e", 0, 0, 0.1505]], "relaxed_in": "r²SCAN", "starting_structure": "a calculated one from the Alexandria database"}, "ground_state": {"method": "r²SCAN", "program": "our DFT code", "energy_above_hull_meV_per_atom": 0, "magnetic_order": "none"}, "notes_on_the_results": {"notes": ["Part of Ta 5d lies far down, among the s bands, which pull its lower mark down to −10.2 eV, so that isn't given as a value.", "Within 1.5 eV of the Fermi level the density of states, per eV and atom and averaged over about 0.1 eV, is highest (0.54) at −0.85 eV. It stays above half of that from −1.38 to −0.58 eV. Within 1.5 eV of the Fermi level it is lowest (0.064) at +0.10 eV.", "The remaining notes are on the crystal's structure and ground state.", "The ground state's bands, in r²SCAN, touch or overlap only slightly, and that functional can close a real gap."]}, "run_times": {"this_property": ["Our DFT code, r²SCAN single point with density of states (8 atoms, 432 k-points, 2,645-point k-mesh for the density of states): 8 s on 16 vCPUs (AMD EPYC)."]}}